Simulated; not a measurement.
{"property": "core-level binding energies and their shifts (XPS)", "surface": "bare β-Si₃N₄(10-10)", "species": "CO (carbon monoxide), adsorbed whole. Its C is bonded to 2 N of the surface. Within the slab 2 Si–N bonds opened.", "structure_from": "r²SCAN+rVV10 in our DFT code relaxed it, after a search with a learned potential. It's the lowest structure found in which the adsorbate stays whole, and its reactions, which may lead lower, weren't searched for. In that functional it lies at -1.55 eV from the clean slab and the free adsorbate.", "slab": "The slab was cut from the bulk crystal, with six planes of Si. Its lowest layers are held at the bulk's places, and their cut bonds are capped with H. Its top was annealed with the learned potential PET-MAD-S 1.6, and r²SCAN+rVV10 then chose among several forms. Here its cell has 36 Si, 48 N, 12 H, C and O in all, on 1.32 nm², which makes 0.76 of the added species per nm². This is the cleaved face, on which half of the threefold Si atoms have sunk towards a fourth N. It has states in the gap.", "definition": "A binding energy is the energy that takes one electron out of that atom's core shell, with the other electrons relaxed and the nuclei held, as in the main line of an X-ray photoelectron spectrum (XPS). It counts from the clean face's vacuum level, with the substrate's own lines held where they are on the clean face, as spectra are aligned in practice. A measured spectrum counts from the sample's Fermi level, and so lies several eV lower, so it's the distances between the lines here, the substrate's included, that compare with one. A shift is this line less the other, so that a positive one is a higher binding energy. Its initial-state part is the change in the depth of the shell's Kohn–Sham level without a hole, and its final-state part is the rest, which is negative where the hole is better screened. Satellites, multiplets and vibrations are left out.", "method": "Plane-wave PAW DFT in VASP 6.6.1, in r²SCAN, HSE06 and PBEsol, all on that one structure, with a cutoff of 450 eV, real-space projectors, Gaussian smearing of 0.05 eV, the Γ point, and the Coulomb kernel cut off across the vacuum. The PAW files are Si_GW, N_GW, H, C and O. Each energy is the difference of two self-consistent total energies, with and without the hole (ΔSCF). The hole is spherical and has no spin, and the rest of the core is frozen. The runs have no spin. The electron leaves the slab. Our own classical correction turns the thin slab, with a hole in every cell, into a thick solid with one hole. It treats the hole as a charge in a layered dielectric (after Komsa and Pasquarello, Phys. Rev. Lett. 110, 095505, 2013), whose permittivity is the slab's own answer to a field in r²SCAN. With a hole the bands' fillings are held, with few or no empty bands, so VASP's warnings of too few bands and of their order are expected. The energy is minimised until a step gains under 3 meV, or for at most 16 steps (twice, if those still gain over 30), in PBEsol from the ground state's orbitals, and then in each other functional from the last one's. That aims at the state which grows out of the ground state, though where the hole pulls an empty level down, electrons can drift into it. Charges are Bader's, from critic2, and count the hole's own. They're only a rough guide to a shift, since a hole makes its atom's basin swell, and the border between two atoms of one element moves easily. So a species' gain of Bader electrons overstates what the hole draws from the slab, most of all where its atom is bonded to the surface. A bond here is a distance within about 0.4 Å of the sum of two covalent radii.", "scale": "The calculation gives only differences, so each functional is made to match one measured line of each element, which no shift depends on: C 1s at 290.84 eV in CH4 gas (as given by Wang and Chong, 2025); O 1s at 539.9 eV in H2O gas (as given by Ozaki et al., 2016); N 1s at 405.52 eV in NH3 gas (as given by Jana and Herbert, 2023); Si 2p3/2 at 107.1 eV in SiH4 gas (our estimate from the 107.3 eV that Ozaki et al., 2016 give for Si 2p, which we take for the doublet's centre).", "known_errors": "Our lab check was on OH, water and small molecules on oxides, half of them on TiO₂. r²SCAN missed 14 measured shifts between two lines of one element in one sample by 0.30 eV on average, or 11% of their mean size (HSE06 by 0.31 eV and PBEsol by 0.29 eV), and by 1.1 at most, and had the right sign in 14 of the 14 of 0.2 eV or more. It missed 4 distances between lines of unlike elements by 0.34 eV on average, or 0.16% (HSE06 by 0.26 eV and PBEsol by 0.53 eV), and by 0.5 at most. That met our own marks. It had no case like this one, with such a species on this sort of substrate, so these values' errors may be larger. On the molecules by which we chose the PAW files, r²SCAN's shifts differed on average from those of all-electron PySCF, whose whole core relaxes, by 0.05 eV for C (1%; 10 molecules; 0.03 eV in the final-state part alone), 0.03 eV for O (2%; 8 molecules; 0.05 eV in the final-state part alone), 0.04 eV for N (1%; 8 molecules; 0.02 eV in the final-state part alone) and 0.18 eV for Si (7%; 6 molecules; 0.11 eV in the final-state part alone). In tests on a few insulators and semiconductors, a line moved by 0.03 eV on average and 0.16 at most with the holes twice as far apart, at the same coverage (21 holes, in PBEsol); by 0.03 eV on average and 0.10 at most with a thicker slab (9 holes, in PBEsol); by 0.01 eV on average and 0.08 at most with a finer k-mesh (15 holes, in PBEsol); by 0.03 eV on average and 0.13 at most with a cutoff of 600 eV and exact projectors (9 holes, in r²SCAN). Between our thin slabs of one compound, the distance of the substrate's own lines from each other varies by up to about 0.4 eV (0.7 in SrTiO₃). No shift of a surface species from a free molecule was checked against measurements, and such a one also has the error of the face's vacuum level. The lines are for this coverage, and include the field of the species in the other cells. In three PBEsol tests outside metals, a quarter of the coverage moved a line by 0.14 to 0.37 eV, or 14 to 27% of the species' change to the vacuum level. A line also depends on its structure: bonds 0.02 Å shorter moved one molecule's Hf 4f by 0.22 eV.", "substrate": {"about": "Its own lines are of a hole on one atom near the clean slab's middle, which is only 2 Å under its outermost atoms, moved by their initial-state shifts to the mean of that element's atoms there.", "binding_energy_eV": {"Si 2p3/2": {"r²SCAN": 107.39, "HSE06": 107.44, "PBEsol": 107.27}, "N 1s": {"r²SCAN": 403.51, "HSE06": 403.59, "PBEsol": 403.66}}, "standard_deviation_of_those_atoms'_levels_in_r²SCAN_eV": {"Si": 0.34, "N": 0.62}, "electronic_permittivity_in_the_slab's_middle_in_r²SCAN": 4.0, "change_of_the_vacuum_level_from_the_clean_face's_in_r²SCAN_eV": 0.35}, "lines": [{"line": "C 1s", "atom": "C1", "which_is": "C in CO, bonded to O, and to 2 N of the surface", "atoms_like_it_with_itself": 1, "bond_lengths_ang": {"O": [1.19], "surface N": [1.44, 1.44]}, "height_over_the_clean_face's_outermost_heavy_atom_ang": 0.8, "doubt": "Its energy was slow to settle, probably as electrons drifted into a level that the hole pulls down. So every functional's value may include some or all of that transfer, and a measured line may be split, or lie higher. ", "binding_energy_eV": {"r²SCAN": 293.73, "HSE06": 294.18, "PBEsol": 293.56}, "shifts": [{"from": "free CO's C bonded to O", "eV": {"r²SCAN": -2.61, "HSE06": -2.34, "PBEsol": -2.83}, "initial-state_part_in_r²SCAN_eV": 1.94, "final-state_part_in_r²SCAN_eV": -4.55}], "in_r²SCAN": {"bader_charge_without_and_with_the_hole_e": [1.77, 0.54], "species'_gain_of_bader_electrons_with_the_hole": 1.51, "correction_for_the_hole's_images_already_included_eV": 1.99}}, {"line": "O 1s", "atom": "O2", "which_is": "O in CO, bonded to C", "atoms_like_it_with_itself": 1, "bond_lengths_ang": {"C": [1.19]}, "height_over_the_clean_face's_outermost_heavy_atom_ang": 1.9, "doubt": "Its energy was slow to settle, probably as electrons drifted into a level that the hole pulls down. So every functional's value may include some or all of that transfer, and a measured line may be split, or lie higher. ", "binding_energy_eV": {"r²SCAN": 537.12, "HSE06": 537.27, "PBEsol": 537.09}, "shifts": [{"from": "free CO's O bonded to C", "eV": {"r²SCAN": -5.53, "HSE06": -5.34, "PBEsol": -5.66}, "initial-state_part_in_r²SCAN_eV": -2.06, "final-state_part_in_r²SCAN_eV": -3.47}], "in_r²SCAN": {"bader_charge_without_and_with_the_hole_e": [-1.11, -0.67], "species'_gain_of_bader_electrons_with_the_hole": 0.7, "correction_for_the_hole's_images_already_included_eV": 2.05}}, {"line": "N 1s", "atom": "N3", "which_is": "surface N bonded to 2 Si, and to C of the species", "atoms_like_it_with_itself": 2, "bond_lengths_ang": {"Si": [1.71, 1.76], "species C": [1.44]}, "height_over_the_clean_face's_outermost_heavy_atom_ang": 0.0, "binding_energy_eV": {"r²SCAN": 403.76, "HSE06": 403.86, "PBEsol": 403.86}, "shifts": [{"from": "the substrate's own line", "eV": {"r²SCAN": 0.24, "HSE06": 0.28, "PBEsol": 0.2}, "initial-state_part_in_r²SCAN_eV": 0.02, "final-state_part_in_r²SCAN_eV": 0.22}], "in_r²SCAN": {"bader_charge_without_and_with_the_hole_e": [-1.87, -1.5], "correction_for_the_hole's_images_already_included_eV": 1.91}}, {"line": "Si 2p3/2", "atom": "Si4", "which_is": "surface Si bonded to 3 N", "atoms_like_it_with_itself": 2, "bond_lengths_ang": {"N": [1.63, 1.64, 1.68]}, "height_over_the_clean_face's_outermost_heavy_atom_ang": -0.1, "doubt": "Its energy was slow to settle, probably as electrons drifted into a level that the hole pulls down. So every functional's value may include some or all of that transfer, and a measured line may be split, or lie higher. ", "binding_energy_eV": {"r²SCAN": 107.73, "HSE06": 107.94, "PBEsol": 107.61}, "shifts": [{"from": "the substrate's own line", "eV": {"r²SCAN": 0.34, "HSE06": 0.5, "PBEsol": 0.34}, "initial-state_part_in_r²SCAN_eV": 0.5, "final-state_part_in_r²SCAN_eV": -0.16}], "in_r²SCAN": {"bader_charge_without_and_with_the_hole_e": [2.95, 2.72], "correction_for_the_hole's_images_already_included_eV": 1.92}}, {"line": "N 1s", "atom": "N5", "which_is": "surface N bonded to 3 Si", "atoms_like_it_with_itself": 2, "bond_lengths_ang": {"Si": [1.74, 1.75, 1.76]}, "height_over_the_clean_face's_outermost_heavy_atom_ang": -2.0, "binding_energy_eV": {"r²SCAN": 403.33, "HSE06": 403.42, "PBEsol": 403.46}, "shifts": [{"from": "the substrate's own line", "eV": {"r²SCAN": -0.18, "HSE06": -0.17, "PBEsol": -0.2}, "initial-state_part_in_r²SCAN_eV": -0.03, "final-state_part_in_r²SCAN_eV": -0.15}], "in_r²SCAN": {"bader_charge_without_and_with_the_hole_e": [-2.31, -1.75], "correction_for_the_hole's_images_already_included_eV": 1.81}}], "agreement_of_the_functionals": {"shifts_whose_sign_they_agree_on": 5, "shifts_whose_sign_they_disagree_on": 0, "their_mean_span": "0.22 eV, or 12% of the shifts' mean size"}, "clean_face's_top_atoms'_binding_energies_in_r²SCAN_eV": ["N bonded to 2 Si, 0.0 Å deep: 400.91", "Si bonded to 3 N, 0.1 Å deep: 108.28", "N bonded to 3 Si, 0.4 Å deep: 403.96", "Si bonded to 4 N, 0.7 Å deep: 106.92", "Si bonded to 4 N, 0.6 Å deep: 108.38", "N bonded to 4 Si, 1.9 Å deep: 404.13"], "structure": {"about": "In Å, with z along the outward normal. The atoms with lines are numbered, and the rest of the species and the slab's nearest atoms follow.", "cell_ang": [[11.558, 0.0, 0.0], [-1.572, 11.451, 0.0], [0.0, 0.0, 19.0]], "atoms": ["C1 0.00 0.00 0.00", "O2 -0.17 -0.19 1.16", "N3 -0.81 0.89 -0.80", "Si4 -0.12 -4.49 -0.89", "N5 -3.05 0.87 -2.77", "N 0.99 -0.68 -0.80", "N -0.65 -2.94 -0.76", "N -1.16 -5.74 -1.05", "N 1.51 -4.89 -0.85", "Si 0.01 2.21 -1.51", "Si -1.91 -0.03 -1.82", "Si -3.20 0.77 -4.51", "Si -4.00 1.99 -1.80", "Si 0.24 -1.91 -1.82", "Si 2.17 0.33 -1.51", "N -0.89 -1.03 -2.79", "N -5.04 0.83 -0.86", "N -0.13 2.09 -3.21", "N -2.83 -1.05 -0.76", "N -2.65 -0.82 -4.96", "N -2.15 1.97 -5.19", "N 1.74 2.00 -1.23", "N -3.10 2.83 -0.75", "N 1.29 -2.91 -2.77", "Si -4.43 -0.73 -0.89", "N -4.84 1.09 -4.96", "N -5.25 2.76 -2.78", "Si 2.52 -3.70 -1.80", "N -0.55 3.78 -1.04"]}, "run_times": ["the ground state of a slab in VASP, in PBEsol and then r²SCAN and then HSE06, with its answer to a field (98 atoms): 514 s on 16 vCPUs (Intel Xeon).", "a core hole of a slab in VASP, in PBEsol and then r²SCAN and then HSE06, 5 runs (98 atoms): 313 to 590 s each on 16 vCPUs (AMD EPYC, Intel Xeon)."]}